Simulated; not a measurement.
{"formula": "C12H8O14Sr2", "space_group": "P-1", "property": "Seebeck coefficient against doping and temperature", "of": {"carriers": "holes"}, "method": {"name": "Boltzmann equation at a constant relaxation time, on HSE06's bands with spin–orbit coupling, as our own script fitted them to its levels and r²SCAN's", "program": "The DFT code and BoltzTraP2 26.3.1", "known_error": "In our only tests with gaps over 1 eV in r²SCAN, on three oxides and TiCoSb, whose gaps reach 2.2 eV, it fell short of all 14 measured coefficients, typically by a third."}, "notes": ["BoltzTraP2 interpolated the bands from 240 k-points that symmetry leaves distinct, and misses further points near the edges by about 1 meV.", "Each mass is that of one parabolic band with as many holes and the same conductivity or Seebeck coefficient.", "While one sign of carrier conducts, the coefficient depends on how the relaxation time changes with energy, and not on its length. The second set of values has scattering in proportion to the density of states, which in doped crystals missed measurements by more, nearly always falling short, and sometimes had the wrong sign.", "The highest power factor is sought among the dopings of 10¹⁷ to 10²¹ per cm³ that give the coefficient the carriers' own sign, and leave the Fermi level within 0.5 eV of the gap.", "Doping only moves the Fermi level in the static crystal's bands, which is crude at 10²¹ per cm³. Phonon drag and polarons are left out, and whether the crystal can be so doped or so heated isn't calculated.", "The remaining notes are on the crystal's structure and ground state.", "The gap in r²SCAN+rVV10 is typically 20 to 30% too narrow, by our tests."], "caution": "Some of these results are doubtful; see the notes after them.", "structure": {"cell": {"a": 7.002, "b": 7.718, "c": 7.965, "alpha": 99.12, "beta": 107.92, "gamma": 103.03}, "sites": [["Sr", "2i", 0.1628, 0.3507, 0.3682], ["H", "2i", 0.1208, 0.9075, 0.3912], ["H", "2i", 0.158, 0.6646, 0.1381], ["H", "2i", 0.385, 0.6879, 0.2752], ["H", "2i", 0.4414, 0.2899, 0.9362], ["C", "2i", 0.027, 0.9333, 0.0616], ["C", "2i", 0.291, 0.0291, 0.6392], ["C", "2i", 0.3515, 0.6638, 0.7122], ["C", "2i", 0.3948, 0.0065, 0.8232], ["C", "2i", 0.4246, 0.8401, 0.857], ["C", "2i", 0.4693, 0.1636, 0.9659], ["O", "2i", 0.0195, 0.7768, 0.9857], ["O", "2i", 0.0745, -0.0023, 0.2303], ["O", "2i", 0.1715, 0.5582, 0.6776], ["O", "2i", 0.1631, 0.8791, 0.5174], ["O", "2i", 0.2401, 0.6125, 0.2293], ["O", "2i", 0.3261, 0.1811, 0.6063], ["O", "2i", 0.4767, 0.629, 0.638]], "relaxed_in": "r²SCAN+rVV10", "starting_structure": "a measured one from the Crystallography Open Database"}, "values": {"net_doping_per_cm3": [1e+18, 1e+19, 1e+20, 1e+21], "seebeck_coefficient_microvolt_per_K": {"300 K": [641, 443, 249, 84], "600 K": [714, 516, 318, 125], "900 K": [740, 542, 343, 141]}, "seebeck_coefficient_with_scattering_by_density_of_states_microvolt_per_K": {"300 K": [575, 378, 189, 46], "600 K": [678, 480, 285, 117], "900 K": [728, 530, 333, 145]}, "seebeck_coefficient_by_axis_microvolt_per_K": {"best conducting": {"300 K": [645, 447, 253, 91], "600 K": [719, 520, 323, 129], "900 K": [743, 544, 346, 143]}, "second": {"300 K": [640, 442, 246, 66], "600 K": [705, 507, 309, 115], "900 K": [734, 535, 337, 135]}, "third": {"300 K": [584, 386, 192, 43], "600 K": [669, 471, 275, 97], "900 K": [722, 524, 327, 143]}}, "conductivity_over_relaxation_time_1e18_per_ohm_m_s": {"300 K": [0.011, 0.11, 1.0, 7.5], "600 K": [0.0075, 0.075, 0.73, 6.0], "900 K": [0.0058, 0.058, 0.57, 4.8]}, "conductivity_over_relaxation_time_by_axis_1e18_per_ohm_m_s": {"best conducting": {"300 K": [0.022, 0.22, 2.1, 16], "600 K": [0.016, 0.16, 1.6, 13], "900 K": [0.013, 0.13, 1.3, 11]}, "second": {"300 K": [0.0082, 0.082, 0.8, 5.5], "600 K": [0.0056, 0.056, 0.54, 4.2], "900 K": [0.0041, 0.041, 0.4, 3.3]}, "third": {"300 K": [0.0015, 0.015, 0.13, 0.52], "600 K": [0.00071, 0.007, 0.066, 0.41], "900 K": [0.00047, 0.0047, 0.045, 0.34]}}, "fermi_level_below_the_valence_band_top_eV": {"300 K": [-0.13, -0.07, -0.01, 0.09], "600 K": [-0.32, -0.2, -0.08, 0.06], "900 K": [-0.53, -0.35, -0.17, 0.03]}, "conductivity_mass_in_electron_masses": {"300 K": [2.7, 2.7, 2.8, 3.8], "600 K": [3.8, 3.8, 3.8, 4.7], "900 K": [4.9, 4.9, 5.0, 5.8]}, "seebeck_mass_in_electron_masses": {"300 K": [3.1, 3.1, 3.1, 2.9], "600 K": [2.8, 2.8, 2.7, 2.4], "900 K": [2.2, 2.2, 2.2, 1.9]}, "highest_power_factor_over_relaxation_time_1e10_W_per_m_K2_s": {"300 K": 7.5, "600 K": 11, "900 K": 11}, "doping_at_that_power_factor_per_cm3": {"300 K": 3e+20, "600 K": 5e+20, "900 K": 5e+20}, "seebeck_coefficient_at_that_power_factor_microvolt_per_K": {"300 K": 167, "600 K": 185, "900 K": 196}, "gap_of_these_bands_eV": 3.89}, "ground_state": {"method": "r²SCAN+rVV10", "program": "dft", "energy_above_hull_meV_per_atom": 104, "magnetic_order": "none"}, "notes_on_the_results": {"notes": ["The bands are r²SCAN's, corrected by a fit to HSE06's own levels at 52 k-points. Near the edges the fit misses a point that is left out of it by about 18 meV, on average.", "The bands have a gap of 3.89 eV, against a gap of 2.90 eV in r²SCAN with spin–orbit coupling.", "Within 0.3 eV of their top, the valence bands have maxima at the zone-boundary point k = (0, 0, 0.5) (one valley). Here k is in the reciprocal axes of the conventional cell. Near the valence band's top the fit misses one of HSE06's own levels by 95 meV, so a valley there may be only the fit's, and the holes' masses and coefficients may be well off. Valleys with a barrier of under 15 meV between them count as one.", "The values without an axis are for grains of all orientations side by side. In so low a symmetry the axes are the conductivity's principal ones, which are found anew at each doping and temperature. It can conduct under 5% as well along the third as it does at best, so the coefficient there is of little use."]}, "run_times": {"this_property": ["r²SCAN single point, 2 runs (36 atoms): 9 s (36 k-points) and 15 s (96 k-points) on 16 vCPUs (AMD EPYC).", "r²SCAN single point with band energies, 2 runs (36 atoms, 36 k-points): 11 s (bands at 14 k-points) and 24 s (bands at 115 k-points) on 16 vCPUs (AMD EPYC).", "r²SCAN+SOC single point with band energies, 5 runs (36 atoms, 36 k-points): from 41 s (bands at 10 k-points) to 2.3 min (bands at 83 k-points) on 16 vCPUs (Intel Xeon), summing to 6.7 min.", "Gaussian-process model of a hybrid's correction to the bands, 4 runs: 2 to 3 s each on 4 vCPUs (AMD EPYC), summing to 10 s.", "HSE06+SOC single point with band energies, 6 runs (36 atoms, 18 k-points, light settings): from 1.8 min (bands at 6 k-points) to 2.3 min (bands at 9 k-points) on 32 vCPUs (Intel Xeon), summing to 12 min.", "BoltzTraP2, band interpolation and Boltzmann transport (36 atoms, 9 bands, 240 irreducible k-points): 5 s on 4 vCPUs (AMD EPYC).", "BoltzTraP2, band interpolation and search for valleys (36 atoms, 9 bands, 240 irreducible k-points): 3 s on 4 vCPUs (AMD EPYC).", "Together these used 8.6 vCPU-hours."]}}